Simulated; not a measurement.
{"formula": "TiAu", "space_group": "Pmma", "property": "magnetic moments under pressure", "method": {"name": "r²SCAN, from cells of slightly less and more volume with the shape and atoms relaxed, at 0 K", "program": "dft", "known_error": "In our tests of r²SCAN on three strongly magnetic metals, the net moment's fall with pressure was within 12% of the measured one in two of them, but three times too small in YFe₂, and in 29 crystals whose d ln m/d ln V was 1 or more, another meta-GGA found no magnetic order in half, and typically differed by a factor of two in the rest."}, "notes": ["The values leave out spin–orbit coupling.", "The remaining notes are on the crystal's structure and ground state.", "r²SCAN can give a metal moments that are too large, or that the real one lacks, and can choose the wrong order."], "values": {"log_moment_slope_with_log_volume": 0.98, "hydrostatic_bulk_modulus_GPa": 145}, "structure": {"cell": {"a": 4.604, "b": 2.975, "c": 4.924}, "sites": [["Ti", "2e", 0.25, 0, 0.1806], ["Au", "2f", 0.25, 0.5, 0.6762]], "relaxed_in": "r²SCAN", "starting_structure": "a calculated one from the Materials Project"}, "ground_state": {"method": "r²SCAN", "program": "dft", "energy_above_hull_meV_per_atom": 0, "magnetic_order": "antiferromagnetic"}, "notes_on_the_results": {"notes": ["With 2% less and more volume (steps of 0.02 in ln V), and the shape and atoms relaxed, in the same magnetic order, the pressure changes by +3.03 and −2.75 GPa, which is a bulk modulus of 145 GPa. Each 1% of volume changes a by 0.29%, b by 0.47% and c by 0.24%.", "The integral of the spin density's size, which is 0.64 μB per atom, changes by −1.97% when squeezed and by +1.96% when stretched, so d ln m/d ln V is 0.98."]}, "run_times": {"this_property": ["r²SCAN relaxation in a fixed cell, 8 runs (8 atoms, 672 k-points, spin-polarised): from 27 s to 78 s (both of those: 3 steps) on 16 vCPUs, summing to 5.9 min."]}}